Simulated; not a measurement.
{"formula": "Ca4Bi2O", "space_group": "I4/mmm", "property": "point defect", "of": {"defect": "interstitial H"}, "method": {"name": "DD-RSH-CAM supercell at one k-point, with the atoms held where r²SCAN+rVV10 left them after a search in PBEsol, and corrected for its size", "program": "VASP 6.6.1, with our DFT code for the band gap and the permittivities, and pydefect 0.10.1 for the correction", "known_error": "Hydrogen's levels were 0.13 eV from measured ones on average in eight semiconductors."}, "notes": ["Charges from +1 to −1 were calculated, in a supercell of 49 atoms whose images lie 10.5 Å apart. There, at one mean-value k-point, away from Γ, VASP relaxed eleven defect structures with PBEsol, and then, with r²SCAN+rVV10, the best at each charge that the defect held. A relaxation stops, often at its first step in the second functional, once it is predicted to gain under 4 meV more in the first or 8 meV in the second, and that gain is counted. One that runs out of steps may have up to 50 meV left. The size correction (after Kumagai and Oba) uses a static permittivity of 18 to 44 by axis.", "VASP then ran DD-RSH-CAM on four of the defect's structures and on the perfect cell, with the atoms held. Those are the states that were stable in r²SCAN or might become so, and the hybrid hasn't tested any other charge. The valence-band top is the perfect cell's highest level, moved by r²SCAN's step from its k-point to the true top, and the gap of 1.5 eV is DD-RSH-CAM's by our DFT code. These values leave out spin–orbit coupling, which narrows the ground state's gap by 0.52 eV. DD-RSH-CAM's share of exact exchange falls from 100% at short range to 12% at long range, which is the inverse of the crystal's electronic permittivity, and is half way between at 0.4 Å.", "Only its likeliest places were calculated, so a lower one may have been missed. Only the nearest neighbours are listed, so longer bonds may be left out.", "In our tests on nine oxides of Zn, Cd or main-group metals, DD-RSH-CAM's gap was always wider than the measured one, by 0.7 eV on average. So this gap may be too wide, and levels may lie nearer one edge or both than is given.", "The remaining notes are on the crystal's structure and ground state.", "Without spin–orbit coupling, the gap in r²SCAN+rVV10 of a compound of Pb, Bi or Po can be far wider than the real one, as it is in PbTe and Bi₂Te₃.", "With spin–orbit coupling a gap in r²SCAN+rVV10 is usually too narrow, so it needn't be nearer the real one than the gap without."], "structure": {"cell": {"a": 4.715, "c": 16.432}, "sites": [["Ca", "4c", 0, 0.5, 0], ["Ca", "4e", 0, 0, 0.1632], ["Bi", "4e", 0, 0, 0.3594], ["O", "2a", 0, 0, 0]], "relaxed_in": "r²SCAN+rVV10", "starting_structure": "a calculated one from the Materials Project"}, "values": {"host_band_gap_eV": 1.55, "stable_charges": [1, -1], "transition_levels": [{"charges": "+1/-1", "above_valence_band_eV": 0.42, "below_conduction_band_eV": 1.13}]}, "ground_state": {"method": "r²SCAN+rVV10", "program": "our DFT code", "energy_above_hull_meV_per_atom": 0, "magnetic_order": "none"}, "notes_on_the_results": {"notes": ["As the Fermi level rises through the gap, the defect's charge goes from +1 to −1. (+1/−1) lies 0.42 eV above the valence-band top and 1.13 eV below the conduction-band bottom. It takes more than one electron at once (negative U), and there the charge 0 lies 0.36 eV higher.", "Counting from the valence-band top, the study from r²SCAN+rVV10's energies, in HSE06's gap of 1.4 eV, has (+1/−1) at 0.29 eV. That puts (+1/−1) 1.14 eV below HSE06's conduction-band bottom.", "At a charge of +1, it has 1 Bi at 1.86 Å. At a charge of −1, it has 4 Ca at 2.40 Å."]}, "run_times": {"this_property": ["Our DFT code, r²SCAN DFPT permittivity and Born charges with their ground state (7 atoms, 147 k-points, 1,176-point k-mesh for the density and further k-points of its own for the field's response): 1.7 min on 16 vCPUs (AMD EPYC).", "Our DFT code, RPA@r²SCAN dielectric matrix at one q-point with its ground state (7 atoms, 9 k-points, 762 empty bands, 150 eV screening cutoff): 11 s on 16 vCPUs (AMD EPYC).", "Our DFT code, DD-RSH-CAM single point (7 atoms, 147 k-points): 66 s on 16 vCPUs (AMD EPYC).", "Our DFT code, DD-RSH-CAM's screened stand-in single point with band energies (7 atoms, 147 k-points, bands at 3 k-points): 95 s on 16 vCPUs (AMD EPYC).", "Our DFT code, r²SCAN single point, 2 runs (7 atoms): 5 s (75 k-points) and 6 s (243 k-points) on 4 vCPUs (AMD EPYC).", "Our DFT code, r²SCAN single point with band energies, 4 runs (7 atoms): from 5 s (75 k-points, bands at 12 k-points) to 8 s (75 k-points, bands at 39 k-points) on 4 vCPUs (AMD EPYC), summing to 25 s.", "Our DFT code, HSE06 single point with band energies (7 atoms, 147 k-points, bands at 3 k-points): 61 s on 16 vCPUs (AMD EPYC).", "Our DFT code, r²SCAN DFPT Γ-point phonons, permittivity and Born charges with their ground state (7 atoms, 147 k-points, 1,176-point k-mesh for the density and further k-points of its own for the field's response): 82 s on 16 vCPUs (AMD EPYC).", "Our DFT code, r²SCAN DFPT Γ-point phonons with their ground state (7 atoms, 512 k-points): 41 s on 16 vCPUs (AMD EPYC).", "pydefect, finite-size charge corrections, 16 runs: 2 to 4 s each on 4 vCPUs, summing to 42 s.", "Its runs, timed or not, include those on the perfect crystal, and the semilocal search for the defect's structures."]}}